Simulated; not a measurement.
{"material": "amorphous Hf₀.₈Si₀.₂O₁.₂₂N₀.₅₂ on GaN", "family": "amorphous insulators on GaN and silicon carbide", "design": {"channel": "GaN", "host": "Hf", "guest": "Si", "share": 0.2, "nitrogen": 0.3}, "what": "one cell of amorphous Hf₀.₈Si₀.₂O₁.₂₂N₀.₅₂", "formula": "Hf31N20O48Si8", "method": "Quenched from the melt with the learned potential PET-MAD, which also gave the vibrations, and relaxed with its cell in r²SCAN (our DFT code). The gap with vibrations is from one snapshot, so its difference from the gap at rest is noisy. A gap is at Γ. It passes over one filled level for every 20 anions, and up to as many empty ones that are spread over fewer than ten atoms. The optical permittivity is from r²SCAN in VASP.", "check_against_measurements": {"summary": "Barriers for holes were compared with 18 photoemission values from three groups, mostly of simple oxides on GaN. A change of insulator within one group's values was 0.63 eV off, against 1.03 eV for predicting no change, but among the metal oxides alone it was hardly better than predicting no change. Barriers for electrons failed the same check (1.6 eV off, no better than no change), and oxynitrides, the interface's own dipole and the other properties are unchecked.", "properties": {"barrier for holes": {"bar": "missed, with an error in a change of 0.63 eV, where 0.5 was allowed and predicting no change gives 1.03", "least_change_taken_as_resolved": "0.65 eV"}}, "failed": {"barrier for electrons": "an error in a change of 1.63 eV, against a bar of 0.50 and 1.60 for predicting no change"}}, "known_limit": "Against 12 measured cases on GaN and SiC, ten of this method's conduction edges were within about 0.8 eV, as often high as low. MgO's was about 3 eV too low, and that of an oxide of Al and Ti 1.5 eV too high. So a change in the barrier for electrons between insulators was no better than predicting none.", "caveats": ["By our own rule, a cell is partly crystallised if its cations' strongest Bragg peak is over half a perfect crystal's. Glassy ones have 0.15 to 0.4 of it, and some lie between.", "The hybrid's gaps of these glasses can miss those of real films by about 2 eV either way. Silica's is 9.9 eV against a measured 8.9 (Afanas'ev and Stesmans, 2000), and MgO's barriers on GaN are 2.3 eV for holes and 0.1 for electrons, against a measured 1.2 and 2.8 (Supardan and colleagues, 2019)."], "quench_ps": 13.8, "partly_crystallised": false, "density_g_cm3": 7.67, "optical_permittivity_zz": 4.25, "gap_ev": {"r2scan": 3.391, "hse06": 4.245, "dielectric_dependent_pbe0": 4.876, "dielectric_dependent_pbe0_with_vibrations": 4.707}, "cations": {"Hf": {"anions_around": 5.968, "median_bond_angstrom": 2.112}, "Si": {"anions_around": 4.0, "median_bond_angstrom": 1.675}}, "largest_force_left_ev_angstrom": 0.016, "structure_from_learned_potential": {"lattice_angstrom": [[11.321, 0.0, 0.0], [0.0, 11.321, 0.0], [0.0, 0.0, 11.321]], "sites_fractional": [["O", 0.4777, 0.6984, 0.5974], ["O", 0.5969, 0.2816, 0.466], ["N", 0.1389, 0.2882, 0.9589], ["O", 0.8984, 0.6291, 0.8269], ["N", 0.8009, 0.946, 0.8308], ["N", 0.3571, 0.1011, 0.5657], ["Si", 0.8867, 0.0742, 0.8369], ["Si", 0.288, 0.8685, 0.8184], ["Hf", 0.3191, 0.6251, 0.6447], ["O", 0.8446, 0.1598, 0.9444], ["Hf", 0.6014, 0.894, 0.3527], ["O", 0.3598, 0.3792, 0.2419], ["N", 0.0303, 0.7878, 0.697], ["Hf", 0.3842, 0.2089, 0.7148], ["Si", 0.2313, 0.3641, 0.868], ["O", 0.4204, 0.8696, 0.7503], ["Hf", 0.0807, 0.6559, 0.8275], ["O", 0.8301, 0.1426, 0.7189], ["O", 0.0612, 0.5171, 0.4657], ["O", 0.2091, 0.82, 0.2062], ["Hf", 0.701, 0.4107, 0.366], ["Hf", 0.0829, 0.713, 0.1796], ["Hf", 0.7879, 0.1413, 0.3208], ["O", 0.0733, 0.0955, 0.0773], ["N", 0.5082, 0.351, 0.7058], ["N", 0.6615, 0.583, 0.7338], ["Hf", 0.8231, 0.7055, 0.2991], ["O", 0.9909, 0.7228, 0.3629], ["O", 0.7467, 0.6484, 0.1493], ["N", 0.0593, 0.1639, 0.5693], ["Hf", 0.8257, 0.5134, 0.7078], ["O", 0.2562, 0.9343, 0.939], ["O", 0.1646, 0.3289, 0.4227], ["O", 0.6778, 0.8207, 0.6671], ["Si", 0.1393, 0.1683, 0.1845], ["N", 0.2446, 0.3247, 0.7215], ["Hf", 0.6429, 0.1682, 0.0461], ["N", 0.3591, 0.4262, 0.93], ["O", 0.8454, 0.5187, 0.3256], ["Hf", 0.8537, 0.7854, 0.7287], ["N", 0.1191, 0.5287, 0.2333], ["O", 0.3816, 0.1792, 0.3446], ["O", 0.7894, 0.1087, 0.4978], ["Hf", 0.0369, 0.6813, 0.5368], ["Hf", 0.5253, 0.4463, 0.8585], ["Hf", 0.2016, 0.1407, 0.4569], ["Hf", 0.138, 0.3971, 0.5957], ["N", 0.4163, 0.9001, 0.3886], ["O", 0.5022, 0.2069, 0.139], ["O", 0.2366, 0.7436, 0.5473], ["Hf", 0.0031, 0.4192, 0.3265], ["O", 0.7819, 0.8907, 0.2944], ["Hf", 0.6511, 0.6523, 0.5592], ["Hf", 0.1735, 0.1001, 0.926], ["O", 0.6127, 0.5499, 0.9854], ["O", 0.6228, 0.0726, 0.3166], ["O", 0.6791, 0.7354, 0.4014], ["O", 0.3548, 0.6324, 0.3295], ["N", 0.0325, 0.0546, 0.8169], ["O", 0.2754, 0.1838, 0.1388], ["O", 0.8615, 0.2992, 0.4029], ["O", 0.642, 0.3302, 0.9629], ["Hf", 0.0834, 0.4457, 0.0547], ["Hf", 0.5941, 0.7046, 0.0709], ["O", 0.6238, 0.4511, 0.2229], ["O", 0.9301, 0.817, 0.1529], ["O", 0.141, 0.0944, 0.3037], ["O", 0.9056, 0.06, 0.2206], ["Si", 0.3855, 0.2405, 0.2126], ["O", 0.1506, 0.4907, 0.8731], ["Hf", 0.7228, 0.0079, 0.6385], ["Si", 0.6128, 0.2974, 0.6168], ["N", 0.6236, 0.8079, 0.9298], ["O", 0.7447, 0.3525, 0.6313], ["Si", 0.8464, 0.936, 0.1698], ["O", 0.2966, 0.491, 0.5292], ["N", 0.0572, 0.2948, 0.1981], ["O", 0.9648, 0.3895, 0.6545], ["O", 0.223, 0.942, 0.7121], ["Hf", 0.8979, 0.2359, 0.5809], ["O", 0.6039, 0.0565, 0.9136], ["N", 0.8524, 0.6429, 0.5857], ["Hf", 0.3698, 0.7827, 0.2533], ["N", 0.1208, 0.645, 0.018], ["Hf", 0.9229, 0.2356, 0.083], ["O", 0.6191, 0.5095, 0.4743], ["O", 0.3352, 0.1472, 0.863], ["O", 0.1283, 0.5714, 0.6672], ["O", 0.5441, 0.8154, 0.203], ["O", 0.4094, 0.6836, 0.0769], ["Hf", 0.5518, 0.7434, 0.7777], ["Hf", 0.3292, 0.905, 0.552], ["Hf", 0.0573, 0.9797, 0.6493], ["Hf", 0.269, 0.4845, 0.345], ["O", 0.1706, 0.9636, 0.4985], ["Hf", 0.3064, 0.6067, 0.9562], ["N", 0.9071, 0.4193, 0.0468], ["O", 0.5938, 0.9654, 0.5195], ["O", 0.8813, 0.9283, 0.6064], ["N", 0.7632, 0.2556, 0.1746], ["O", 0.592, 0.1526, 0.6396], ["Si", 0.6922, 0.9431, 0.9395], ["Hf", 0.7265, 0.4438, 0.0813], ["O", 0.4374, 0.6072, 0.8138], ["Hf", 0.5065, 0.1181, 0.4607], ["N", 0.7411, 0.9794, 0.0762], ["N", 0.2515, 0.7217, 0.8165]]}, "structure_after_r2scan": {"lattice_angstrom": [[11.278, 0.011, 0.152], [0.011, 11.386, -0.334], [0.152, -0.334, 11.485]], "sites_fractional": [["O", 0.482, 0.6844, 0.5876], ["O", 0.599, 0.2742, 0.4628], ["N", 0.1549, 0.2945, 0.9624], ["O", 0.8917, 0.6357, 0.8294], ["N", 0.7857, 0.9618, 0.824], ["N", 0.3527, 0.0984, 0.5651], ["Si", 0.8759, 0.0867, 0.835], ["Si", 0.2782, 0.8742, 0.8135], ["Hf", 0.3199, 0.631, 0.6494], ["O", 0.832, 0.1681, 0.9491], ["Hf", 0.6083, 0.8809, 0.3656], ["O", 0.3518, 0.3794, 0.2676], ["N", 0.0267, 0.7889, 0.7046], ["Hf", 0.3848, 0.2149, 0.7093], ["Si", 0.2259, 0.3789, 0.8632], ["O", 0.4053, 0.8618, 0.7299], ["Hf", 0.0761, 0.6524, 0.8364], ["O", 0.8263, 0.1488, 0.717], ["O", 0.0864, 0.5225, 0.4625], ["O", 0.2155, 0.8264, 0.2068], ["Hf", 0.7106, 0.3861, 0.3415], ["Hf", 0.1005, 0.7033, 0.1943], ["Hf", 0.7955, 0.1116, 0.3178], ["O", 0.0744, 0.1022, 0.0689], ["N", 0.5073, 0.3605, 0.702], ["N", 0.6581, 0.5794, 0.7275], ["Hf", 0.835, 0.6921, 0.307], ["O", 0.9972, 0.7193, 0.3764], ["O", 0.7491, 0.6492, 0.154], ["N", 0.0557, 0.1548, 0.5739], ["Hf", 0.8269, 0.5144, 0.7053], ["O", 0.2571, 0.9488, 0.9339], ["O", 0.1534, 0.3195, 0.431], ["O", 0.6804, 0.8174, 0.6595], ["Si", 0.1334, 0.1651, 0.1856], ["N", 0.2431, 0.3285, 0.7199], ["Hf", 0.6347, 0.218, 0.0597], ["N", 0.3496, 0.4546, 0.918], ["O", 0.85, 0.5065, 0.3231], ["Hf", 0.8511, 0.7867, 0.7312], ["N", 0.1165, 0.5203, 0.2352], ["O", 0.3732, 0.1729, 0.3537], ["O", 0.7952, 0.096, 0.4951], ["Hf", 0.0432, 0.684, 0.5456], ["Hf", 0.5293, 0.4676, 0.8471], ["Hf", 0.1946, 0.1302, 0.4545], ["Hf", 0.142, 0.4002, 0.5985], ["N", 0.4199, 0.8986, 0.3927], ["O", 0.4977, 0.2221, 0.1619], ["O", 0.2378, 0.742, 0.5524], ["Hf", 0.0083, 0.4105, 0.3368], ["O", 0.7864, 0.8791, 0.2923], ["Hf", 0.6527, 0.6352, 0.5525], ["Hf", 0.1726, 0.1109, 0.9168], ["O", 0.6252, 0.5836, 0.9699], ["O", 0.6275, 0.0552, 0.3222], ["O", 0.693, 0.7299, 0.4108], ["O", 0.34, 0.6418, 0.3183], ["N", 0.0233, 0.0661, 0.8178], ["O", 0.2726, 0.1841, 0.1516], ["O", 0.8657, 0.2859, 0.4008], ["O", 0.6355, 0.3589, 0.9585], ["Hf", 0.0828, 0.4436, 0.0568], ["Hf", 0.6169, 0.742, 0.0592], ["O", 0.6411, 0.4339, 0.1985], ["O", 0.9441, 0.7849, 0.1685], ["O", 0.1247, 0.0929, 0.3013], ["O", 0.8965, 0.0321, 0.19], ["Si", 0.3751, 0.2421, 0.2326], ["O", 0.1154, 0.4804, 0.8654], ["Hf", 0.7246, 0.0062, 0.6359], ["Si", 0.6122, 0.3001, 0.6106], ["N", 0.5923, 0.8341, 0.9124], ["O", 0.7448, 0.3508, 0.6308], ["Si", 0.8517, 0.8973, 0.162], ["O", 0.3014, 0.4919, 0.5347], ["N", 0.0505, 0.2911, 0.2006], ["O", 0.9646, 0.3929, 0.6382], ["O", 0.2139, 0.9491, 0.7147], ["Hf", 0.8963, 0.2324, 0.5755], ["O", 0.6206, 0.0638, 0.9824], ["N", 0.8574, 0.6383, 0.5903], ["Hf", 0.3761, 0.7876, 0.2476], ["N", 0.1324, 0.6367, 0.0254], ["Hf", 0.9164, 0.235, 0.0889], ["O", 0.6337, 0.4956, 0.455], ["O", 0.3392, 0.1516, 0.8512], ["O", 0.1286, 0.5755, 0.6723], ["O", 0.5549, 0.8155, 0.2119], ["O", 0.4215, 0.7071, 0.0727], ["Hf", 0.5489, 0.7532, 0.7644], ["Hf", 0.3271, 0.9072, 0.5527], ["Hf", 0.052, 0.9839, 0.6507], ["Hf", 0.261, 0.4987, 0.3586], ["O", 0.1676, 0.9576, 0.4976], ["Hf", 0.3123, 0.6312, 0.9598], ["N", 0.9034, 0.4125, 0.0507], ["O", 0.5909, 0.9648, 0.5265], ["O", 0.8822, 0.9222, 0.6077], ["N", 0.7618, 0.2324, 0.1931], ["O", 0.5872, 0.158, 0.6361], ["Si", 0.6922, 0.9429, 0.9438], ["Hf", 0.7342, 0.4865, 0.0669], ["O", 0.4353, 0.6228, 0.8068], ["Hf", 0.5048, 0.1124, 0.4596], ["N", 0.759, 0.8765, 0.0537], ["N", 0.2412, 0.7297, 0.8226]]}, "run_times": ["r²SCAN and HSE06 on the channel's crystal in our DFT code (4 atoms): 11 s on 16 vCPUs (Intel Xeon).", "melt, quench and vibrations of the glass with PET-MAD, 6 runs (107 atoms): 1,680 to 2,233 s each on 4 vCPUs (AMD EPYC).", "r²SCAN relaxation of the glass in our DFT code, 6 runs (107 atoms): 261 to 727 s each on 16 vCPUs (AMD EPYC, Intel Xeon).", "levels of the glass in our DFT code, once with HSE06 and twice with dielectric-dependent PBE0, 6 runs (107 atoms): 474 to 997 s each on 16 vCPUs (AMD EPYC, Intel Xeon).", "melt and quench of the insulator on the channel with PET-MAD, 10 runs (288 atoms): 1,169 to 2,552 s each on 16 vCPUs (AMD EPYC).", "r²SCAN relaxation of the stack in our DFT code, 10 runs (378 atoms): 394 to 1,116 s each on 16 vCPUs (AMD EPYC, Intel Xeon)."]}